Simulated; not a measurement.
{"formula": "NiI2", "space_group": "R-3m", "property": "relaxed structure and ground state", "method": {"name": "HSEsol", "program": "dft", "in_general": "The crystal is relaxed with density functional theory in a plane-wave PAW code, using HSEsol, a hybrid of PBEsol with a quarter of exact exchange at short range, with spin. DFT starts from a learned potential's guess (PET-MAD or PET-OMat) where that lies near the starting structure, and from the starting structure too where the guess goes far. A few collinear magnetic orders are tried wherever a moment survives, and the relaxation keeps the starting symmetry unless such an order lowers it. All this is at 0 K, for perfectly ordered crystals, without zero-point energy, spin–orbit coupling, a Hubbard U or long-range dispersion forces. Here r²SCAN relaxes each crystal first and searches its magnetic orders. HSEsol then relaxes it again on a coarser k-mesh, and its energy is corrected to the usual mesh by the change that r²SCAN shows between the two. In HSE06, where we tested it, that leaves an error of about 2 meV per atom in an insulator, and up to 20 in a metal. Where both functionals give a crystal no moments and a gap of over 0.15 eV, and r²SCAN shows that the coarser mesh displaces its structure, that is corrected in the same way.", "caveats": ["Elemental Ni's magnetic order and energy are in doubt, since its d orbitals have several states. In our tests in HSE06, a ferromagnet of lower symmetry lay 0.05 eV per atom below the cubic one that was compared.", "Spin–orbit coupling, which is left out, may narrow this gap. In our tests on 207 iodides, pooled over methods from PBE and r²SCAN to hybrids and G₀W₀, it took 0.2 eV off the gap in the median, and up to 0.5.", "HSEsol keeps HSE06's screening length, which HSE06's authors chose partly by its agreement with 13 solids' measured band gaps, and this crystal may have been among them."]}, "notes": ["Elemental Ni's magnetic order and energy are in doubt, since its d orbitals have several states. In our tests in HSE06, a ferromagnet of lower symmetry lay 0.05 eV per atom below the cubic one that was compared."], "values": {"volume_Å3_per_atom": 29.87, "density_g_per_cm3": 5.79, "formation_energy_eV_per_atom": -0.584, "band_gap_eV": 2.19, "least_direct_gap_eV": 2.36, "magnetic_order": "antiferromagnetic", "net_spin_moment_μB_per_formula_unit": 0.0, "largest_atomic_spin_moment_μB": 1.5}, "structure": {"cell": {"a": 3.903, "c": 20.375}, "sites": [["Ni", "3a", 0, 0, 0], ["I", "6c", 0, 0, 0.2587]], "relaxed_in": "HSEsol", "starting_structure": "a calculated one from the Materials Project", "before_relaxation": {"space_group": "R-3m", "cell": {"a": 3.955, "c": 21.024}, "sites": [["Ni", "3a", 0, 0, 0], ["I", "6c", 0, 0, 0.2605]]}}, "notes_on_the_results": {"notes": ["Relaxed NiI₂: space group R-3m, 3 atoms in the primitive cell, 29.87 Å³ per atom, 5.79 g/cm³", "Neighbours: Ni has 6 I at 2.72 Å [NiI₆ octahedron]. I has 3 Ni at 2.72 Å. The shortest Ni–Ni distance is 3.90 Å.", "The strongest bonds, judged by their lengths, form layers, and the shortest contact between those is I–I at 4.38 Å.", "Formation energy: −0.584 eV per atom, from ferromagnetic fcc Ni (space group Fm-3m) and solid I₂ (space group Cmce).", "Magnetism: antiferromagnetic, with no net moment. Spins are parallel out to 6.76 Å, and opposed in all of the Ni–Ni pairs at 7.16 Å and in none at 7.81 Å. The spins form alternating (001) layers, 6.8 Å apart. The moments within atomic spheres, whose radii are about 0.4 of each atom's shortest bond and so grow with it, are Ni ±1.50, I ±0.16 μB. r²SCAN searched the magnetic orders from six collinear starts, and its best with opposed spins was then relaxed in HSEsol, as were parallel spins. In HSEsol it lies 3.7 meV per Ni below them. In r²SCAN itself, the best order with opposed spins lies 5.2 meV per Ni below parallel spins.", "r²SCAN had relaxed the crystal to 31.09 Å³ per atom.", "Band gap (HSEsol): 2.19 eV, indirect. The least direct gap is 2.36 eV. That is in the zone of the magnetic cell, which is twice as large as the crystal's primitive cell and folds its bands. Spin–orbit coupling, which is left out, may narrow this gap. In our tests on 207 iodides, pooled over methods from PBE and r²SCAN to hybrids and G₀W₀, it took 0.2 eV off the gap in the median, and up to 0.5. On this structure r²SCAN's gap is 1.08 eV, and its least direct gap is 1.33 eV."]}, "run_times": {"this_calculation": ["r²SCAN single point, 13 runs: from 4 s (3 atoms, 64 k-points, spin-polarised, light settings) to 52 s (6 atoms, 64 k-points, spin-polarised, light settings) on 4 vCPUs, summing to 2.7 min.", "r²SCAN relaxation, 3 runs (3 atoms, spin-polarised): from 28 s (500 k-points, 2 steps) to 45 s (100 k-points, 12 steps) on 4 vCPUs (Intel Xeon), summing to 1.8 min.", "r²SCAN relaxation (6 atoms, 256 k-points, spin-polarised, 8 steps): 79 s on 16 vCPUs (Intel Xeon).", "HSEsol single point, 4 runs (spin-polarised): from 46 s (3 atoms, 98 k-points) to 90 s (6 atoms, 49 k-points) on 16 vCPUs (AMD EPYC), summing to 4.3 min.", "PBEsol+U single point, 2 runs (spin-polarised): 3 s (6 atoms, 16 k-points) and 4 s (3 atoms, 32 k-points) on 4 vCPUs.", "HSEsol relaxation, 2 runs (spin-polarised): 4.8 min (3 atoms, 98 k-points, 6 steps) and 10 min (6 atoms, 49 k-points, 8 steps) on 16 vCPUs (AMD EPYC).", "r²SCAN single point with band energies, 3 runs (6 atoms, 256 k-points, spin-polarised): from 16 s (bands at 12 k-points) to 21 s (bands at 52 k-points) on 4 vCPUs (AMD EPYC), summing to 56 s.", "HSEsol single point with band energies (6 atoms, 49 k-points, bands at 4 k-points, spin-polarised): 2.1 min on 16 vCPUs (AMD EPYC).", "Together these used 6.5 vCPU-hours."]}}